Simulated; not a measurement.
{"formula": "AgCrTeO6", "space_group": "Cc", "property": "lattice thermal conductivity", "of": {"temperature_K": 600}, "method": {"name": "the phonons' Boltzmann equation with three-phonon, four-phonon and isotope scattering but none by spins, and wave-like tunnelling between branches, on forces from r²SCAN", "program": "The DFT code, phono3py 4.13 and FourPhonon 1.3, with our own scripts for the force constants", "known_error": "In our test of r²SCAN near 300 K on 44 crystals that are bonded in three dimensions, it lay typically 13% above single crystals' measured values and 50% above polycrystals', and one in ten was off by a factor of 2. None of those was a metal or a magnet, or held hydrogen."}, "notes": ["The crystal is taken as perfectly ordered, and any mixing of its elements on one kind of site, as in a solid solution, would usually lower the conductivity, and greatly if their masses differ widely.", "The conductivity is a mean over directions, for the perfect lattice as it is at 0 K, whether or not that survives to this temperature.", "The force constants were fitted to the forces in 140 randomly displaced supercells, with Born charges found by perturbation theory with PBEsol+U, on the crystal as relaxed in that, with a U of 5 eV on Ag and 2.8 eV on Cr.", "The forces are those of the antiferromagnetic state that was calculated, at 0 K. Heat that the spins carry is left out, and so is their scattering of phonons. That scattering would lower the lattice's part, above all where the spins are disordered. In our test at 300 K, MnF₂, MnO and MnTe, and NiO and Fe₂O₃ with a U, came out at 0.7 to 1.4 times their measured conductivities, but Cr₂O₃ at 3.4 times.", "The strongest bonds set the cubic forces' share, which says little of a loosely held atom.", "The carriers' medians are weighted by the heat that each mode carries, and that of the free path needn't be the product of the other two. These medians follow whichever modes still carry the heat, so more scattering can raise them.", "The carriers' speed along a direction is only its part that way, and the figures that name no direction are of the mean.", "Branches are counted from the lowest at each wavevector.", "The phonons' mesh has 350 wavevectors, and a listed mode's share of the heat is that of all its equivalent wavevectors together. The modes nearest Γ also stand for the longer waves that the mesh misses, so their shares, and those of the lowest frequencies, depend on the mesh.", "Tunnelling between branches is in the conductivity, and is left out of the shares of the heat and of the medians.", "The heat capacity and the diffusivity too are the vibrations' alone.", "Wavevectors q are in the reciprocal axes of the conventional cell.", "The values leave out spin–orbit coupling.", "The remaining notes are on the crystal's structure and ground state.", "r²SCAN can choose the wrong magnetic order, or give one to a crystal that really has none."], "caution": "The crystal's structure or ground state is in some doubt; see the notes after the results.", "structure": {"cell": {"a": 5.096, "b": 8.84, "c": 9.589, "beta": 93.42}, "sites": [["Ag", "4a", 0, 0.0018, 0], ["Cr", "4a", 0.0032, 0.3528, 0.2467], ["Te", "4a", 0.002, 0.3062, 0.7463], ["O", "4a", 0.1439, 0.4751, 0.8529], ["O", "4a", 0.1941, 0.1589, 0.8593], ["O", "4a", 0.1941, 0.2186, 0.354], ["O", "4a", 0.3037, 0.3389, 0.1313], ["O", "4a", 0.3068, 0.2781, 0.6369], ["O", "4a", 0.362, 0.0254, 0.1374]], "relaxed_in": "r²SCAN", "starting_structure": "a calculated one from the Open Quantum Materials Database"}, "values": {"conductivity_W_per_m_K": 2.9, "conductivity_by_axis_W_per_m_K": {"a": 3.6, "b": 3.5, "c": 1.6}, "isotopically_pure_conductivity_W_per_m_K": 2.9, "conductivity_in_100_nm_grains_W_per_m_K": 2.5, "conductivity_by_axis_within_one_100_nm_grain_W_per_m_K": {"a": 3.1, "b": 2.9, "c": 1.4}, "frequency_below_which_heat_is_carried_in_100_nm_grains_cm-1": {"50%": 71, "90%": 200}, "percent_of_heat_by_the_lowest_three_branches_in_100_nm_grains": 56, "lattice_thermal_diffusivity_mm2_per_s": 0.92, "isochoric_heat_capacity_MJ_per_m3_K": 3.18, "heat_carriers": {"median_free_path_nm": 13, "median_speed_km_per_s": 2.7, "median_lifetime_ps": 4.6, "percent_of_heat_capacity_that_carries_half_the_heat": 1.1}, "heat_carriers_along_the_best_direction": {"median_speed_km_per_s": 2.1, "median_lifetime_ps": 4.1, "percent_of_heat_capacity_that_carries_half_the_heat": 0.78}, "heat_carriers_along_the_worst_direction": {"median_speed_km_per_s": 1.7, "median_lifetime_ps": 6.2, "percent_of_heat_capacity_that_carries_half_the_heat": 0.43}, "frequency_below_which_heat_is_carried_cm-1": {"50%": 62, "90%": 177}, "percent_of_heat_by_frequency_cm-1": {"0 to 50": 31, "50 to 100": 45, "100 to 150": 11, "150 to 200": 4, "200 to 250": 1, "250 to 300": 2, "300 to 350": 2, "over 350": 3}, "percent_of_heat_by_branch": {"1": 20, "2": 21, "3": 22, "4": 8, "5": 6, "6": 3, "7 to 54": 21}, "modes_that_carry_the_most_heat": [{"branch": 3, "at": "q = (0, 1/5, 0)", "equivalent_wavevectors": 2, "frequency_cm-1": 47, "speed_km_per_s": 6.0, "lifetime_ps": 19, "percent_of_heat": 5.3}, {"branch": 3, "at": "q = (0, 1/5, 1/5)", "equivalent_wavevectors": 4, "frequency_cm-1": 52, "speed_km_per_s": 5.4, "lifetime_ps": 9.7, "percent_of_heat": 3.6}, {"branch": 3, "at": "q = (1/7, 0, 0)", "equivalent_wavevectors": 2, "frequency_cm-1": 61, "speed_km_per_s": 6.0, "lifetime_ps": 8.7, "percent_of_heat": 3.1}, {"branch": 3, "at": "q = (1/7, 0, −1/5)", "equivalent_wavevectors": 2, "frequency_cm-1": 62, "speed_km_per_s": 5.5, "lifetime_ps": 11, "percent_of_heat": 2.6}, {"branch": 2, "at": "q = (1/7, 1/5, 0)", "equivalent_wavevectors": 4, "frequency_cm-1": 40, "speed_km_per_s": 3.1, "lifetime_ps": 15, "percent_of_heat": 2.2}, {"branch": 3, "at": "q = (0, 0, 1/5)", "equivalent_wavevectors": 2, "frequency_cm-1": 29, "speed_km_per_s": 3.8, "lifetime_ps": 17, "percent_of_heat": 1.7}, {"branch": 2, "at": "q = (1/7, 0, 0)", "equivalent_wavevectors": 2, "frequency_cm-1": 26, "speed_km_per_s": 3.0, "lifetime_ps": 17, "percent_of_heat": 1.5}, {"branch": 2, "at": "q = (0, 1/5, 1/5)", "equivalent_wavevectors": 4, "frequency_cm-1": 30, "speed_km_per_s": 2.8, "lifetime_ps": 14, "percent_of_heat": 1.4}], "heat_capacity_weighted_anharmonic_linewidth_percent_of_frequency": 3.3, "cubic_forces_at_classical_thermal_displacements_percent_of_harmonic": 21, "four_phonon_percent_of_heat_carrying_phonons_scattering": 13, "tunnelling_percent_of_conductivity": 15}, "ground_state": {"method": "r²SCAN", "program": "dft", "energy_above_hull_meV_per_atom": 59, "magnetic_order": "antiferromagnetic"}, "notes_on_the_results": {"notes": ["The conductivity would be 13% higher without four-phonon scattering, and 1% lower in the relaxation-time approximation.", "Our own correction for the longest sound waves, which phono3py's mesh samples poorly, gives 12% of the conductivity.", "The grains' walls are taken to scatter every phonon. The conductivity in grains includes 0.43 W/(m K) of tunnelling, which was calculated again with the walls' scattering added to the modes' widths. The values by axis within one grain include tunnelling.", "Tunnelling isn't calculated again for the mean values without four-phonon scattering and with one isotope of each element, but is held at 0.43 W/(m K).", "By the fitted force constants, the lowest optical mode at Γ is 57 cm⁻¹, moving the atoms mostly along a, with 49% of its kinetic energy on Te, 34% on O and 17% on Cr; and the lowest mode of the waves that double the cell, at q = (0, 0, 1/2), is 35 cm⁻¹, with 38% of its kinetic energy on Te, 28% on O, 20% on Ag and 15% on Cr. Under 40 cm⁻¹ the fit can be off by tens of cm⁻¹, and can hide a weak instability. A mode can be low because its atoms are heavy, so these shares needn't show which atom is held most loosely.", "A separate calculation of its harmonic spectrum, by frozen waves, found no imaginary mode at its own wavevectors.", "The remaining notes are on the crystal's structure and ground state.", "The crystal's relaxation began in space group P-31c with 18 atoms in the primitive cell, and didn't keep that symmetry.", "Without a U, the gap in r²SCAN of a compound with moments on an open d shell can be several times too narrow."]}, "run_times": {"this_property": ["Drawing of randomly displaced supercells: 4 s on 4 vCPUs (AMD EPYC).", "r²SCAN single point, 146 runs (spin-polarised): from 32 s (54 atoms, 3×3×3 k-mesh) to 5.7 min (90 atoms, 48 k-points) on 16 vCPUs (AMD EPYC), summing to 4.3 h.", "PBEsol+U single point, 10 runs (18 atoms, spin-polarised): from 13 s (30 k-points, light settings) to 37 s (48 k-points) on 4 vCPUs (AMD EPYC), summing to 4.2 min.", "PBEsol+U single point, 2 runs (18 atoms, spin-polarised): 34 s (180 k-points) and 42 s (240 k-points) on 16 vCPUs (AMD EPYC).", "PBEsol+U search for the lowest filling of the orbitals, 2 runs (18 atoms, 12 k-points, spin-polarised, light settings): 11 to 61 s each on 4 vCPUs (AMD EPYC).", "PBEsol+U relaxation (18 atoms, 108 k-points, spin-polarised, 7 steps): 48 s on 16 vCPUs (AMD EPYC).", "PBEsol+U single point with band energies, 2 runs (18 atoms, 180 k-points, spin-polarised): 41 s (bands at 91 k-points) and 69 s (bands at 308 k-points) on 16 vCPUs (AMD EPYC).", "PBEsol+U DFPT permittivity and Born charges with their ground state (18 atoms, 180 k-points, further k-points of its own for the field's response, spin-polarised): 9.5 min on 16 vCPUs (AMD EPYC).", "phono3py and FourPhonon, phonon Boltzmann transport with three-phonon scattering and randomly sampled four-phonon processes, after a fit of force constants to given forces (18 atoms, 350 three-phonon q-points): 11 min on 16 vCPUs (AMD EPYC).", "Together these used 76 vCPU-hours."]}}